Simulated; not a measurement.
{"formula": "LaPdBi", "space_group": "P6_3mc", "property": "orbital make-up of the electronic states", "method": {"name": "r²SCAN+rVV10, with Löwdin's projections of the states", "program": "our DFT code", "known_error": "In our tests on 61 crystals, our DFT code and VASP agreed within 0.05 eV on a centre and 1 point on a share nine times in ten, but another choice of orbitals often changes a share by 10 to 60% of itself, and typically moves a centre by 0.1 eV, or by 0.3 for an early metal's d and 0.7 for a metal's p."}, "notes": ["Our DFT code projects the states on free atoms' orbitals, made orthogonal by Löwdin's method, and our own script averages over energy, so counts and shares are approximate.", "A shell's centre is the mean energy of the middle 80% of its filled states, over all its element's atoms, and its marks are the means around their 10% and 90% points. Its count includes its share of the bonds, so a formally empty shell has one too.", "Energies are from the Fermi level, and states are counted down to −12 eV, or −17 for La 5d, Bi 6s and Bi 6p. A shell may have gaps between its marks, so its centre is a mean and needn't be a level. Weight in a distant band can pull a mark far out, and the centre too.", "Densities of states are of both spins, and are converged to about 5%, except beside narrow peaks and in dips. Those at the Fermi level are averaged over about 0.1 eV, so beside a steep edge they take in its tail.", "The rest of the states lies in shells that aren't named, such as most elements' outer s, or in no orbital, as between the atoms. Most metals' empty p shells aren't projected on, so their neighbours' counts and shares take in part of that weight.", "The d shell of La is wide enough to take in part of the neighbours' states, so its weight in the filled states and at the Fermi level can be too high.", "The f shell of La is empty in the free atom, so its count is mixed in from other states, and its weight in the filled states and at the Fermi level depends much on the projection.", "These states are calculated without spin–orbit coupling, which would split Bi 6p."], "structure": {"cell": {"a": 4.741, "c": 8.004}, "sites": [["La", "2a", 0, 0, 0], ["Pd", "2b", "1/3", "2/3", 0.1846], ["Bi", "2b", "1/3", "2/3", 0.7687]], "relaxed_in": "r²SCAN+rVV10", "starting_structure": "a calculated one from the Alexandria database"}, "values": {"filled_shells": {"La 5d": {"electrons_per_atom": 2.1, "centre_eV": -2.67, "lower_mark_eV": null, "upper_mark_eV": -1.0}, "La 4f": {"electrons_per_atom": 0.2, "centre_eV": -2.05, "lower_mark_eV": -4.3, "upper_mark_eV": -0.6}, "Pd 4d": {"electrons_per_atom": 9.3, "centre_eV": -3.18, "lower_mark_eV": -4.2, "upper_mark_eV": -1.8}, "Bi 6s": {"electrons_per_atom": 1.6, "centre_eV": -11.3, "lower_mark_eV": -11.5, "upper_mark_eV": -8.7}, "Bi 6p": {"electrons_per_atom": 3.5, "centre_eV": -2.86, "lower_mark_eV": -4.6, "upper_mark_eV": -1.0}}, "states_at_the_fermi_level_per_eV_per_atom": 0.074, "mean_states_per_eV_per_atom_in_ranges_from_the_fermi_level": {"−1.5 to 0 eV": 0.56, "−0.3 to 0 eV": 0.057, "0 to 0.3 eV": 0.17, "0 to 1.5 eV": 0.61}, "shares_at_the_fermi_level_percent": {"La 5d": 64, "Bi 6p": 13, "Pd 4d": 11, "La 4f": 6, "Bi 6s": 1, "the rest": 5}, "states_at_the_fermi_level_per_eV_per_atom_of_its_element": {"La 5d": 0.14, "La 4f": 0.014, "Pd 4d": 0.024, "Bi 6s": 0.001, "Bi 6p": 0.03}}, "ground_state": {"method": "r²SCAN+rVV10", "program": "our DFT code", "energy_above_hull_meV_per_atom": 44, "magnetic_order": "none"}, "notes_on_the_results": {"notes": ["Part of La 5d lies far down, among the s bands, which pull its lower mark down to −7.2 eV, so that isn't given as a value.", "Within 1.5 eV of the Fermi level the density of states, per eV and atom and averaged over about 0.1 eV, is highest (1.55) at −1.25 eV. It stays above half of that from −1.48 to −1.02 eV. Within 1.5 eV of the Fermi level it is lowest (0.047) at −0.10 eV.", "The remaining notes are on the crystal's structure and ground state.", "The crystal lies 44 meV per atom above another structure of this formula, one from the Materials Project in space group F-43m."]}, "run_times": {"this_property": ["Our DFT code, r²SCAN+rVV10 single point with density of states (6 atoms, 405 k-points, 2,048-point k-mesh for the density of states): 27 s on 16 vCPUs (Intel Xeon)."]}}